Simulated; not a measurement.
{"formula": "Fe2P", "space_group": "P-62m", "property": "the elastic constants, and the bulk, shear and Young's moduli", "method": {"name": "small strains, starting from the crystal as relaxed in vdW-DF3-opt2", "program": "VASP 6.6.1", "run_in": "vdW-DF3-opt2", "as_run": ["VASP strained the relaxed crystal, in vdW-DF3-opt2."], "in_general": "The cell is strained slightly along each independent direction, its atoms are relaxed, and the elastic constants are read from the stresses, in the ground state's own method and magnetic order. The moduli are Hill's means for a dense polycrystal at 0 K. They say how a perfect crystal gives at first, and nothing of when it yields or breaks. Our DFT code, VASP or ABINIT gives the forces and stresses, and our own scripts fit the constants to them. Outside our DFT code they also relax the atoms, and they correct VASP's stress for its cutoff."}, "notes": ["VASP strained the relaxed crystal, in vdW-DF3-opt2."], "values": {"bulk_modulus_in_GPa": 219, "shear_modulus_in_GPa": 114, "Young's_modulus_in_GPa": 291}, "structure": {"cell": {"a": 5.693, "c": 3.452}, "sites": [["Fe", "3f", 0.3993, 0, 0], ["Fe", "3g", 0.7427, 0, 0.5], ["P", "1a", 0, 0, 0], ["P", "2d", "1/3", "2/3", 0.5]], "relaxed_in": "vdW-DF3-opt2", "starting_structure": "a measured one from the Crystallography Open Database"}, "notes_on_the_results": {"notes": ["Elastic constants in GPa (atoms relaxed under strains of about 2%, x along a and y in the plane of a and b): C₁₁ = 359, C₁₂ = 174, C₁₃ = 134, C₃₃ = 367, C₄₄ = 135.", "A polycrystal, by Hill's mean: bulk modulus 219 GPa, shear modulus 114 GPa, Young's modulus 291 GPa, Poisson's ratio 0.28."]}, "run_times": {"this_calculation": ["The learned potential PET-OMat, finite-difference Hessian to precondition DFT's relaxation, 5 runs (18 atoms): 12 to 14 s each on 4 vCPUs (AMD EPYC), summing to 63 s.", "VASP, vdW-DF3-opt2 relaxation in a fixed cell for the elastic constants, 5 runs (18 atoms, 900 k-points, spin-polarised): from 15 min (2 steps) to 3.0 h (4 steps) on 32 vCPUs, summing to 6.1 h.", "Together these used 196 vCPU-hours."]}}